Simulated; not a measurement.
{"formula": "Sr2IrZn", "space_group": "R3m", "property": "Mössbauer parameters", "of": {"nucleus": "193Ir"}, "method": {"name": "r²SCAN+rVV10", "program": "dft", "known_error": "These runs use's own PAW data, which differ from the ground state's."}, "notes": ["Spin–orbit coupling is left out, which can move the gradients at and beside Ir. In our tests it moved some heavy elements' by next to nothing, and Bi's in Bi₂Se₃ by over half."], "values": {"sites": {"Ir": {"isomer_shift_mm_per_s": 1.48, "quadrupole_splitting_mm_per_s": 2.14, "Vzz_1e21_V_per_m2": 13.9, "asymmetry": 0, "Vzz_axis": "along c"}}}, "structure": {"cell": {"a": 4.321, "c": 23.703}, "sites": [["Sr", "3a", 0, 0, 0], ["Sr", "3a", 0, 0, 0.1671], ["Ir", "3a", 0, 0, 0.4168], ["Zn", "3a", 0, 0, 0.7503]], "relaxed_in": "r²SCAN+rVV10", "starting_structure": "a calculated one from the Open Quantum Materials Database"}, "ground_state": {"method": "r²SCAN+rVV10", "program": "dft", "energy_above_hull_meV_per_atom": 0, "magnetic_order": "none", "kind_of_order_is_decided_in_this_method": false}, "notes_on_the_results": {"notes": ["The parameters are for atoms at rest. Velocities are for the γ ray of 73 keV. The splitting has the sign of eQVzz, for the ground level's tabulated quadrupole moment Q of +751 mb (Stone, IAEA, INDC(NDS)-0833, 2021).", "By Löwdin's projections in the DFT code, Ir's d orbitals hold 8.48 electrons, and dxy + dx²−y² − (dxz + dyz)/2 − dz² is −0.06, with z along the axis of Vzz. These counts move charge from anions to cations, so they compare only between sites with like neighbours, and to about 0.03 electron. A positive imbalance makes Vzz more positive, but uneven p orbitals, which aren't counted, often outweigh it.", "The isomer shift is against Ir metal, from the density at the nucleus by a straight line that is fitted to the measured shifts of 7 sites. So few sites make the known error itself unsure, and five of them are complex ions, which we calculated in salts of our own choice."]}, "run_times": {"this_property": ["r²SCAN+rVV10 single point with electric field gradients (4 atoms, 8,788 k-points): 4.6 min on 4 vCPUs (Intel Xeon).", "r²SCAN+rVV10 single point with electric field gradients on a coarser k-mesh as a check (4 atoms, 3,200 k-points): 2.3 min on 4 vCPUs (Intel Xeon).", "r²SCAN+rVV10 single point (4 atoms, 2,025 k-points): 34 s on 4 vCPUs (AMD EPYC).", "Together these used 30 vCPU-minutes."]}}